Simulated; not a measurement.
{"material": "amorphous SiO₂/largely crystalline HfO₂ with an oxide layer of 50% La and 50% Tm", "family": "dipole layers between amorphous silica and largely crystalline hafnia", "design": {"dopant": "La", "codopant": "Tm", "share": 50}, "added_cations_1e14_per_cm2": {"La": 3.63, "Tm": 3.63}, "method": "Learned potentials made this structure. NEP89 quenched the two films, and PET-MAD relaxed them, and then, with every mass set to 25 u, melted the middle of the stack at 5000 K, held it at 3200 K for 4.5 ps, cooled it to 1400 K in 9 ps and then to 100 K, and relaxed it. r²SCAN in our DFT code at 500 eV (PAW, Γ point, dipole correction) then relaxed it for up to 12 steps, towards 0.12 eV/Å. Atoms tagged 0 stayed where the potentials put them, and those tagged 2 moved as one body. The undoped stacks' and crystalline oxides' values were calculated beforehand in our DFT code, with the same PAW files. A threshold shift is the vacuum step of a blank, which is the same stack with a layer of HfO₂, less this stack's. The learned potential is poor for open 4f shells, so it melted Lu in place of Tm, and only the DFT relaxation tells the two apart. There Tm is trivalent, with its 4f electrons held in the core, so their levels are left out of the gap.", "check_against_measurements": "This method missed its check: for six elements, differences between mean shifts were 0.32 V off, where 0.25 was allowed and predicting no change gives 0.44. That supports a large change's direction, and not its size. The other quantities are unchecked. No measured shift was compared for Tm.", "limits": "There is no silicon channel, gate metal or fixed charge, and the layer was put at the interface by hand. The potentials have no explicit long-range electrostatics. PET-MAD's energies favour large dipoles more than r²SCAN's do, so it probably exaggerates differences between layers. The slab's free faces can set its gap. The melt's height is fixed by an assumed volume for each oxide, which the added thickness mostly repeats.", "note": "This is one small glass. Its step scatters from glass to glass by 0.6 to 1.2 V, depending on the layer, so only the mean of many is a prediction. A state's shares are as our DFT code divides it among the atoms, and another division would give other shares.", "caution": "Some of these results are doubtful; see the notes after them.", "zero_of_the_shifts": "The blank only adds HfO₂ to HfO₂, which should shift nothing, yet its vacuum step lies 0.26 ± 0.05 V from that of the stack with no layer, for an unknown cause. So the zero of these shifts is unsure by about that much, and those from the blank were mostly more negative than the measured ones.", "threshold_shift_of_all_cells_V": {"mean": -0.441, "standard_error": 0.075, "cells": 128, "mean_from_the_stack_with_no_layer": -0.177}, "r2SCAN": {"vacuum_step_hafnia_less_silica_eV": -0.564, "slab_gap_eV": 4.296, "highest_filled_state_shares": {"Si": 0.0, "O": 0.93, "Hf": 0.02, "Tm": 0.01, "La": 0.04}, "lowest_empty_state_shares": {"Si": 0.02, "O": 0.45, "Hf": 0.26, "Tm": 0.11, "La": 0.16}, "threshold_shift_V": -0.809, "largest_force_left_eV_per_angstrom": 0.082, "dopants": {"La": {"effective_coordination_number": 4.97, "oxygen_bond_angstrom": 2.415, "share_of_its_oxygens_on_Si": 0.47, "share_of_its_oxygens_on_Hf": 0.42}, "Tm": {"effective_coordination_number": 5.09, "oxygen_bond_angstrom": 2.193, "share_of_its_oxygens_on_Si": 0.33, "share_of_its_oxygens_on_Hf": 0.57}}, "Si_O_Si_bridges": 43, "oxygens_on_one_Si": 10, "O_O_bonds": 0}, "structure_from_the_learned_potentials": {"cell_angstrom": [10.5, 10.5, 29.0], "elements": "Si Si Si O Si O Si O O O O Si Si Si Si O O Si O Si Si O O Si O Si O O Si O O Si O Si O Si Si O Si Si Si O O O O O O O O Si O O O O Si O O O O O O O O O O O O O O O O O O Hf Hf O O O O O O O O O Hf O O O O O O O O Hf O O O Hf O Hf O O Hf O Hf Hf Hf O O O Hf O O Hf Hf O O Hf O O Hf Hf O O O Hf Hf O O Hf Hf O Hf O O O O Hf Hf O O Hf O O Tm O O La O La Tm O O O O O O O O La O La Tm Tm", "tags": "10111100011101110101110110100110100001000111000001010100100100000101011121111211211122212221211122121122112222222211222211212111121121211212122111111111111111111111", "positions_angstrom": [[2.933, 7.166, 11.175], [4.583, 10.281, 6.034], [5.541, 6.044, 10.895], [0.874, 0.36, 11.073], [2.437, 10.385, 11.045], [8.201, 4.077, 10.018], [7.96, 3.932, 8.42], [3.571, 0.845, 5.276], [2.392, 4.998, 7.538], [2.984, 0.541, 12.449], [5.895, 6.906, 9.576], [8.33, 5.312, 11.071], [2.43, 1.911, 5.793], [6.264, 1.723, 12.711], [4.852, 3.008, 10.383], [3.106, 0.584, 9.759], [4.439, 0.126, 7.637], [0.755, 7.602, 15.391], [9.932, 1.533, 7.293], [8.721, 3.688, 13.52], [9.895, 10.229, 10.698], [4.452, 6.835, 11.811], [4.771, 2.489, 8.815], [3.399, 2.116, 12.75], [5.07, 4.592, 10.385], [3.667, 1.329, 8.439], [3.091, 6.58, 9.657], [2.744, 3.464, 5.365], [8.448, 7.494, 6.591], [0.642, 8.824, 16.466], [7.496, 2.691, 13.179], [3.612, 7.319, 6.321], [1.877, 6.374, 12.056], [7.721, 10.218, 5.853], [0.664, 5.128, 5.672], [2.115, 6.365, 8.37], [6.062, 6.389, 8.06], [9.181, 4.746, 12.327], [2.249, 4.91, 5.913], [8.604, 1.15, 8.146], [9.87, 1.815, 5.689], [3.49, 2.83, 11.28], [10.274, 8.805, 10.022], [8.949, 6.598, 10.332], [9.361, 3.34, 5.351], [0.924, 1.578, 5.224], [7.606, 2.42, 7.961], [9.434, 7.773, 7.869], [8.337, 8.736, 5.551], [9.941, 7.394, 9.332], [4.711, 6.505, 7.2], [5.997, 2.142, 11.135], [7.852, 10.403, 7.465], [9.236, 10.065, 12.145], [9.651, 4.77, 6.095], [9.295, 4.494, 7.668], [0.671, 6.396, 9.068], [6.132, 10.405, 5.507], [3.072, 6.178, 5.265], [10.106, 2.91, 13.791], [4.128, 8.732, 5.735], [7.008, 7.414, 7.285], [8.808, 6.131, 5.761], [6.715, 4.896, 8.049], [2.352, 7.602, 7.331], [2.07, 1.017, 15.662], [8.712, 0.802, 5.109], [2.683, 8.791, 11.107], [2.51, 1.845, 7.42], [9.082, 0.705, 9.65], [6.913, 5.783, 11.714], [2.288, 7.81, 14.861], [8.694, 1.729, 23.817], [3.139, 6.963, 19.694], [8.153, 0.169, 16.906], [4.204, 0.065, 18.023], [6.798, 7.497, 14.334], [8.664, 3.48, 21.863], [9.987, 7.72, 14.378], [4.596, 8.676, 16.313], [1.01, 8.715, 23.891], [8.857, 10.457, 14.996], [7.334, 5.294, 20.15], [2.043, 5.087, 19.562], [4.819, 5.218, 22.347], [8.698, 8.722, 23.827], [8.662, 10.469, 21.871], [9.663, 10.308, 18.196], [5.939, 3.471, 22.051], [3.449, 1.722, 23.829], [8.667, 6.98, 21.861], [4.602, 1.71, 20.187], [0.694, 6.974, 22.062], [3.145, 3.411, 19.724], [4.134, 3.13, 17.913], [9.933, 5.296, 20.153], [3.45, 8.713, 23.817], [7.408, 6.971, 23.443], [9.379, 1.95, 16.894], [10.074, 5.226, 22.348], [6.899, 7.3, 18.776], [6.861, 3.246, 18.707], [7.403, 3.475, 23.443], [3.415, 6.951, 21.869], [8.588, 6.939, 19.818], [3.101, 10.445, 19.79], [10.074, 8.721, 22.36], [3.409, 10.474, 21.872], [3.41, 3.462, 21.863], [3.448, 5.209, 23.823], [10.075, 1.723, 22.355], [1.008, 1.724, 23.886], [1.005, 5.224, 23.881], [7.406, 10.473, 23.451], [5.656, 8.818, 18.051], [4.483, 6.835, 18.174], [0.687, 3.473, 22.065], [2.159, 10.469, 23.461], [6.259, 8.719, 23.875], [0.688, 10.471, 22.077], [8.577, 3.712, 19.757], [5.929, 5.448, 18.676], [6.254, 5.222, 23.872], [9.81, 2.102, 19.924], [8.695, 5.23, 23.814], [0.567, 5.374, 18.069], [5.618, 1.614, 18.358], [3.139, 4.881, 15.146], [6.636, 1.616, 16.551], [2.158, 6.965, 23.454], [0.445, 8.718, 18.624], [2.009, 8.717, 20.059], [4.818, 1.723, 22.353], [9.779, 8.523, 20.262], [6.256, 1.728, 23.876], [1.669, 10.391, 18.231], [4.565, 8.764, 20.03], [4.826, 8.717, 22.35], [0.326, 1.552, 18.299], [5.934, 10.472, 22.067], [7.29, 8.856, 16.718], [2.158, 3.469, 23.452], [5.94, 6.968, 22.052], [4.525, 5.122, 20.168], [7.852, 9.248, 13.593], [9.674, 7.069, 18.108], [1.744, 7.104, 18.185], [1.295, 5.006, 13.722], [2.273, 2.78, 13.666], [4.637, 6.742, 15.142], [2.876, 3.016, 16.109], [1.301, 3.414, 17.53], [2.001, 1.786, 19.762], [6.412, 5.268, 16.722], [6.77, 0.002, 18.628], [6.507, 0.188, 12.968], [4.86, 2.194, 13.478], [8.36, 4.542, 14.827], [9.166, 4.453, 17.911], [0.314, 0.787, 14.042], [0.526, 6.044, 15.999], [8.265, 6.784, 15.927], [2.707, 9.671, 16.402], [7.794, 3.431, 16.567]]}, "structure_after_r2SCAN": {"cell_angstrom": [10.5, 10.5, 29.0], "elements": "Si Si Si O Si O Si O O O O Si Si Si Si O O Si O Si Si O O Si O Si O O Si O O Si O Si O Si Si O Si Si Si O O O O O O O O Si O O O O Si O O O O O O O O O O O O O O O O O O Hf Hf O O O O O O O O O Hf O O O O O O O O Hf O O O Hf O Hf O O Hf O Hf Hf Hf O O O Hf O O Hf Hf O O Hf O O Hf Hf O O O Hf Hf O O Hf Hf O Hf O O O O Hf Hf O O Hf O O Tm O O La O La Tm O O O O O O O O La O La Tm Tm", "tags": "10111100011101110101110110100110100001000111000001010100100100000101011121111211211122212221211122121122112222222211222211212111121121211212122111111111111111111111", "positions_angstrom": [[2.922, 7.221, 11.159], [4.583, 10.281, 6.034], [5.518, 6.076, 10.867], [0.865, 0.35, 11.105], [2.442, 10.429, 11.055], [8.194, 4.079, 10.01], [7.96, 3.932, 8.42], [3.571, 0.845, 5.276], [2.392, 4.998, 7.538], [2.987, 0.643, 12.43], [5.886, 6.95, 9.561], [8.301, 5.354, 11.013], [2.43, 1.911, 5.793], [6.25, 1.898, 12.732], [4.859, 3.063, 10.35], [3.074, 0.6, 9.742], [4.439, 0.126, 7.637], [0.716, 7.922, 15.21], [9.932, 1.533, 7.293], [8.75, 3.823, 13.448], [9.884, 10.226, 10.693], [4.433, 6.858, 11.803], [4.771, 2.489, 8.815], [3.37, 2.238, 12.683], [5.04, 4.649, 10.305], [3.667, 1.329, 8.439], [3.087, 6.622, 9.647], [2.744, 3.464, 5.365], [8.448, 7.494, 6.591], [0.654, 9.127, 16.306], [7.411, 2.947, 13.226], [3.612, 7.319, 6.321], [1.824, 6.476, 12.013], [7.721, 10.218, 5.853], [0.664, 5.128, 5.672], [2.115, 6.365, 8.37], [6.062, 6.389, 8.06], [9.214, 4.85, 12.234], [2.249, 4.91, 5.913], [8.604, 1.15, 8.146], [9.87, 1.815, 5.689], [3.476, 2.882, 11.191], [10.305, 8.81, 10.017], [8.881, 6.636, 10.25], [9.361, 3.34, 5.351], [0.924, 1.578, 5.224], [7.606, 2.42, 7.961], [9.434, 7.773, 7.869], [8.337, 8.736, 5.551], [9.95, 7.408, 9.326], [4.711, 6.505, 7.2], [6.02, 2.256, 11.135], [7.852, 10.403, 7.465], [9.163, 10.099, 12.098], [9.651, 4.77, 6.095], [9.295, 4.494, 7.668], [0.666, 6.391, 9.062], [6.132, 10.405, 5.507], [3.072, 6.178, 5.265], [10.092, 2.979, 13.644], [4.128, 8.732, 5.735], [7.008, 7.414, 7.285], [8.808, 6.131, 5.761], [6.715, 4.896, 8.049], [2.352, 7.602, 7.331], [2.121, 1.234, 15.503], [8.712, 0.802, 5.109], [2.741, 8.849, 11.117], [2.51, 1.845, 7.42], [9.103, 0.711, 9.633], [6.884, 5.784, 11.679], [2.232, 8.158, 14.643], [8.729, 2.023, 23.614], [3.182, 7.244, 19.499], [8.215, 0.469, 16.772], [4.26, 0.312, 17.81], [6.758, 7.576, 14.232], [8.699, 3.774, 21.66], [9.885, 8.07, 14.278], [4.647, 8.875, 16.101], [1.044, 9.009, 23.688], [8.94, 10.812, 14.887], [7.357, 5.585, 19.947], [2.082, 5.352, 19.351], [4.853, 5.511, 22.144], [8.732, 9.015, 23.624], [8.696, 10.762, 21.668], [9.723, 10.594, 18.057], [5.973, 3.764, 21.848], [3.483, 2.016, 23.626], [8.702, 7.273, 21.658], [4.641, 1.974, 19.998], [0.729, 7.268, 21.858], [3.192, 3.69, 19.543], [4.187, 3.388, 17.741], [9.971, 5.594, 19.949], [3.484, 9.006, 23.614], [7.443, 7.264, 23.24], [9.361, 2.269, 16.851], [10.109, 5.519, 22.145], [7.001, 7.525, 18.416], [6.901, 3.485, 18.547], [7.437, 3.769, 23.24], [3.45, 7.245, 21.666], [8.624, 7.216, 19.613], [3.156, 10.716, 19.595], [10.109, 9.014, 22.157], [3.443, 10.768, 21.669], [3.444, 3.756, 21.66], [3.482, 5.502, 23.62], [10.109, 2.017, 22.152], [1.042, 2.017, 23.682], [1.039, 5.517, 23.678], [7.44, 10.766, 23.248], [5.714, 9.062, 17.794], [4.534, 7.099, 17.999], [0.721, 3.767, 21.862], [2.194, 10.762, 23.258], [6.293, 9.012, 23.672], [0.722, 10.764, 21.874], [8.614, 4.003, 19.557], [5.949, 5.696, 18.478], [6.288, 5.515, 23.669], [9.868, 2.416, 19.763], [8.729, 5.523, 23.611], [0.606, 5.652, 17.883], [5.657, 1.847, 18.186], [3.088, 5.093, 14.981], [6.638, 1.857, 16.382], [2.192, 7.259, 23.251], [0.492, 9.004, 18.465], [2.06, 8.995, 19.89], [4.852, 2.016, 22.15], [9.797, 8.806, 20.068], [6.29, 2.022, 23.673], [1.725, 10.669, 18.063], [4.619, 9.036, 19.811], [4.86, 9.01, 22.147], [0.378, 1.827, 18.154], [5.968, 10.766, 21.864], [7.349, 9.18, 16.389], [2.193, 3.763, 23.249], [5.975, 7.261, 21.849], [4.56, 5.397, 19.976], [7.857, 9.407, 13.693], [9.741, 7.367, 17.93], [1.798, 7.39, 17.996], [1.17, 5.131, 13.674], [2.244, 2.957, 13.54], [4.626, 6.943, 14.863], [2.929, 3.218, 15.937], [1.312, 3.688, 17.317], [2.049, 2.07, 19.581], [6.388, 5.451, 16.519], [6.818, 0.229, 18.441], [6.517, 0.381, 13.028], [4.812, 2.363, 13.438], [8.552, 4.772, 14.725], [9.147, 4.813, 17.711], [0.381, 0.876, 13.892], [0.526, 6.36, 15.815], [8.26, 6.954, 15.89], [2.753, 9.89, 16.234], [7.78, 3.668, 16.401]]}, "notes_on_the_results": {"known_limit": "Where our DFT code holds a lanthanide's 4f shell in the core, it uses pslibrary's PAW files with an added f projector. That projector was set by agreement with VASP, so a repeat in VASP isn't wholly independent. "}, "run_times": ["melt and quench of 2 cells with the learned potential PET-MAD, 64 runs (164 atoms): 2,121 to 5,505 s each on 4 vCPUs (AMD EPYC, Intel Xeon).", "r²SCAN relaxation in our DFT code, 128 runs (164 atoms): 119 to 1,366 s each on 16 vCPUs (AMD EPYC, Intel Xeon).", "HSE06 single point in our DFT code, 4 runs (164 atoms): 464 to 1,400 s each on 16 vCPUs (AMD EPYC, Intel Xeon)."]}